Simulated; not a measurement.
{"formula": "Sn7GeO16", "space_group": "Immm", "property": "point defect", "of": {"defect": "Sb on Sn's site", "site": ["Sn", "2a", 0, 0, 0]}, "method": {"name": "r²SCAN supercell at one k-point, searched from several starting structures in PBEsol, relaxed in VASP, given its energies by single points in our DFT code, corrected for its size, and set against HSE06's band edges", "program": "VASP 6.6.1 for the supercells' structures, with our DFT code for their energies, our DFT code for the band edges and the permittivity, and pydefect 0.10.1 for the correction", "known_error": "Twenty donors' levels were 0.15 eV from measured ones on average, but the seven deeper than 0.1 eV were 0.4 off and the worst 1.4; formation energies were 0.5 eV off for Schottky and Frenkel pairs, nearly all in halides, and a like calculation of neutral oxygen vacancies was 0.8 eV off. All those tests but the oxygen vacancies' had VASP's energies for the supercells, and not our DFT code's. The cells weren't relaxed again in our DFT code, which would usually change the energies only slightly."}, "notes": ["The remaining notes are on the crystal's structure and ground state.", "The gap of an oxide of Zn, Cd, In or tetravalent Sn in r²SCAN is often half the real one."], "caution": "Some of these results are doubtful; see the notes after them.", "values": {"host_band_gap_eV": 2.84, "stable_charges": [1, 0], "further_charges_may_be_stable": true, "transition_levels": [{"charges": "+1/0", "above_valence_band_eV": 2.81, "below_conduction_band_eV": 0.02, "kind": "shallow donor"}], "formation_energy_with_fermi_level_at_valence_band_top_eV": {"+1": -2.77, "0": 0.04}, "formation_energy_with_fermi_level_in_mid_gap_eV": -1.36, "growth_for_these_energies": {"favours_the_defect": "most", "chemical_potentials_from_elements_at_0_K_eV": {"Sb": -2.3, "Sn": -3.41}, "in_equilibrium_with": ["the phases into which the crystal would decompose, in its place", "solid GeO₂ from the Materials Project", "solid SbO₂ from the Materials Project"]}}, "structure": {"cell": {"a": 6.671, "b": 6.682, "c": 12.634}, "sites": [["Sn", "2a", 0, 0, 0], ["Sn", "4i", 0, 0, 0.2544], ["Sn", "4j", 0.5, 0, 0.1233], ["Sn", "4j", 0.5, 0, 0.3765], ["Ge", "2c", 0.5, 0.5, 0], ["O", "4e", 0.3035, 0, 0], ["O", "4f", 0.2051, 0.5, 0], ["O", "8l", 0, 0.1872, 0.3849], ["O", "8l", 0, 0.1944, 0.1268], ["O", "8m", 0.3064, 0, 0.2491]], "relaxed_in": "r²SCAN", "starting_structure": "an ordered model of a disordered alloy, made by putting other elements into a structure from the Materials Project or the Crystallography Open Database and relaxing it with the learned potential PET-OMat"}, "ground_state": {"method": "r²SCAN", "program": "our DFT code", "energy_above_hull_meV_per_atom": 20, "magnetic_order": "none"}, "notes_on_the_results": {"notes": ["Charges from +1 to −1 were calculated, in a supercell of 120 atoms whose images lie 12.3 Å apart. There, at one mean-value k-point, away from Γ, VASP relaxed ten defect structures with PBEsol, and then, with r²SCAN, the best at each charge that the defect held. A relaxation stops, often at its first step in the second functional, once it is predicted to gain under 4 meV more in the first or 8 meV in the second, and that gain is counted. One that runs out of steps may have up to 50 meV left. The size correction (after Kumagai and Oba) uses a static permittivity of 9.9 to 13.1 by axis. Of three sites it is on the one that is lowest at a charge of +1, by 0.09 and 0.10 eV in PBEsol. Its other charges were started only there, and on another site its levels may differ. Of the four sites that Sn has, only three were calculated.", "Aligned by the mean electrostatic potential, HSE06's valence-band top lies 0.90 eV below r²SCAN's, and its conduction-band bottom 0.17 eV above r²SCAN's, whose gap is 1.76 eV with the supercell's settings. These values leave out spin–orbit coupling, which hardly changes the ground state's gap. Unless it is said below, a deep level stays put while those edges move, so its depth changes by that edge's shift.", "The formation energies and levels are from single points in our DFT code with r²SCAN, at the same k-point, on the structures that VASP relaxed: the perfect cell's and the defect's at a charge of +1. The elements' energies are our DFT code's too, as the chemical potentials are. The structures, the spins, the orbitals that decide which states count and the band masses are VASP's. So are r²SCAN's own gap and band edges above.", "The level (+1/0) is shallow: no deeper state of its electron was found by a search that began in PBEsol, and a hydrogen-like model with a calculated band mass of 0.23 free-electron masses binds it by roughly 0.022 eV.", "At a charge of +1, it has 6 O at 1.98 to 2.00 Å, where Sn had 6 O at 2.02 to 2.06 Å.", "These energies put the crystal 20 meV per atom above its competing phases of other formulas, which is within the functional's error, so it is taken as level with them, which narrows the chemical potentials' range or fixes them.", "At a charge of −1 the extra electrons spread widely from each of the search's usual starting structures that settled in PBEsol, whose conduction band lies too low. So four distorted starting structures were relaxed again at a k-point where that band lies 1.04 eV higher. None gave a settled structure with those electrons localised in the gap. A DX centre isn't ruled out.", "O₂ is taken as no richer than at 1000 K and 1 bar, and all else is at 0 K. With the Fermi level less than 2.77 eV above the valence-band top its energy is below zero, so it would form until it had pushed the Fermi level back.", "Only the nearest neighbours are listed, so longer bonds may be left out. HSE06 often makes so wide a gap too narrow, by a few tenths of an eV or, in the widest, by over 2 eV, so levels may lie further from one edge or both than is given, and one just inside the true gap may be missed. The edges' error also passes into the formation energies of charged states, and of those with a shallow or localised carrier."]}, "run_times": {"this_property": ["Our DFT code, r²SCAN single point, 3 runs: from 11 s (24 atoms, 32 k-points) to 55 s (120 atoms, 1 k-point, charged cell) on 4 vCPUs, summing to 93 s.", "Our DFT code, HSE06 single point (24 atoms, 32 k-points): 51 s on 16 vCPUs (AMD EPYC).", "Our DFT code, r²SCAN single point with band energies (24 atoms, 75 k-points, bands at 4 k-points): 14 s on 4 vCPUs (AMD EPYC).", "Our DFT code, r²SCAN DFPT Γ-point phonons, permittivity and Born charges with their ground state (24 atoms, 72 k-points, further k-points of its own for the field's response): 2.2 min on 16 vCPUs (AMD EPYC).", "pydefect, finite-size charge corrections, 10 runs: 2 to 4 s each on 4 vCPUs (AMD EPYC), summing to 32 s.", "Its runs, timed or not, include those on the perfect crystal, and any on an element, but not those behind its hull of competing phases."]}}